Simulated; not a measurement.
{"formula": "VMoPt4", "space_group": "P4/mmm", "property": "electric field gradients and quadrupole couplings", "method": {"name": "r²SCAN", "program": "dft", "known_error": "These runs use the DFT code's usual PAW data, as the ground state did."}, "notes": ["The gradients are for atoms at rest. Vzz is the tensor's principal value of largest size. A coupling is the size of eQVzz/h, for the isotope's tabulated quadrupole moment Q (Stone, IAEA, INDC(NDS)-0833, 2021). A site's number counts its element's sites in the structure's order.", "Spin–orbit coupling is left out, which can move the gradients at and beside Pt. In our tests it moved some heavy elements' by next to nothing, and Bi's in Bi₂Se₃ by over half.", "The gradients are those of the magnetic state, whose order, uneven filling of the orbitals or slight distortion can give a site a gradient or an asymmetry that the structure's symmetry forbids. Where it makes a site's atoms differ, the largest is given. An NQR line leaves out the hyperfine field of that order, which would split it."], "caution": "Some of these results are doubtful; see the notes after them.", "structure": {"cell": {"a": 2.744, "c": 11.889}, "sites": [["V", "1a", 0, 0, 0], ["Mo", "1d", 0.5, 0.5, 0.5], ["Pt", "2g", 0, 0, 0.3374], ["Pt", "2h", 0.5, 0.5, 0.1556]], "relaxed_in": "r²SCAN", "starting_structure": "a calculated one from the Alexandria database"}, "values": {"sites": {"V": {"Vzz_1e21_V_per_m2": -0.93, "asymmetry": 0.0, "isotope": "51V", "quadrupole_coupling_size_MHz": 1.17, "highest_NQR_line_MHz": 0.251}, "Mo": {"Vzz_1e21_V_per_m2": null}, "Pt1": {"Vzz_1e21_V_per_m2": 4.46, "asymmetry": 0.0, "Vzz_axis": "along c"}, "Pt2": {"Vzz_1e21_V_per_m2": 13.1, "asymmetry": 0.0, "Vzz_axis": "along c"}}}, "ground_state": {"method": "r²SCAN", "program": "dft", "energy_above_hull_meV_per_atom": 26, "magnetic_order": "antiferromagnetic"}, "notes_on_the_results": {"notes": ["In 10²¹ V/m², Vzz comes out as −1.23 (asymmetry 0.00) at Mo. That isn't given as a value, since it changes much with the k-points.", "By Löwdin's projections in the DFT code, Pt1's d orbitals hold 8.89 electrons, and dxy + dx²−y² − (dxz + dyz)/2 − dz² is −0.02, with z along the axis of Vzz; Pt2's d orbitals hold 8.94 electrons, and dxy + dx²−y² − (dxz + dyz)/2 − dz² is −0.01, with z along the axis of Vzz. These counts move charge from anions to cations, so they compare only between sites with like neighbours, and to about 0.03 electron. A positive imbalance makes Vzz more positive, but uneven p orbitals, which aren't counted, often outweigh it.", "The gradient at Pt1 and Pt2 is what is left of large parts that cancel.", "At V, a coarser mesh of k-points may change the gradient by up to a quarter, or by 0.04 × 10²¹ V/m² where it is small.", "We haven't compared a gradient at Pt1 and Pt2 with measurement, so the known error doesn't cover it.", "The remaining notes are on the crystal's structure and ground state.", "Only some starts reach its moments, and DFT often gives such a metal moments that the real one lacks, so this one's may not be real."]}, "run_times": {"this_property": ["r²SCAN single point with electric field gradients (24 atoms, 512 k-points, spin-polarised): 2.4 min on 16 vCPUs (Intel Xeon).", "r²SCAN single point with electric field gradients on a coarser k-mesh as a check (24 atoms, 324 k-points, spin-polarised): 2.5 min on 16 vCPUs (Intel Xeon).", "r²SCAN single point (24 atoms, 392 k-points, spin-polarised): 96 s on 16 vCPUs (AMD EPYC).", "Together these used 1.7 vCPU-hours."]}}